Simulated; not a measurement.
{"formula": "TlAm2F8", "space_group": "C2/m", "property": "magnetic ground state among collinear orders", "method": {"name": "r²SCAN", "program": "dft", "known_error": "On compounds of Ce, Yb and the actinides in our tests, it told rightly whether a magnet has a net moment or is an antiferromagnet in 29 of 41, and gave moments to 30 of 43 that have no magnetic order."}, "notes": ["The moments are spins alone, and a site's is that within a sphere whose radius is about 0.4 of its atom's shortest bond.", "The values with spin–orbit coupling rest on a further run, with no atom moved and the spins started along c. All the others leave it out.", "Nearly all the compounds of Am from which the hull is built are copies of like elements' compounds, so a missing competing phase is likelier than usual.", "A partly filled 5f shell has several states in r²SCAN, and a calculation can end in one that is up to 0.1 eV per atom above the lowest, with another gap and another ranking of the magnetic orders. In our tests against measurement, r²SCAN bound trivalent americium too weakly, by about 0.8 eV for each Am atom, and tetravalent by 0.4. So it can make americium divalent where it really isn't.", "The moments on americium are the spins alone, without the orbital moment. In trivalent americium, the usual kind, the orbital moment cancels the spin, so americium may really have no moment.", "r²SCAN can give a metal moments that are too large, or that the real one lacks, and can choose the wrong order."], "caution": "Some of these results are doubtful; see the notes after them.", "values": {"magnetic_order": "antiferromagnetic", "kind_of_order_is_decided_in_this_method": false, "net_moment_μB_per_formula_unit": 0.0, "site_moments_μB": {"Am": [5.02, -5.02]}, "with_spin_orbit": {"sizes_of_spin_moments_μB": {"Am": 4.83}}, "without_it_on_the_same_k_points": {"sizes_of_spin_moments_μB": {"Am": 5.02}}, "list_of_orders": [{"order": "the ground state's order (spins opposed in all of the Am–Am pairs at 3.87 Å, none at 3.91 Å and none at 4.44 Å)", "energy_meV_per_magnetic_atom": -0.7}, {"order": "parallel spins", "energy_meV_per_magnetic_atom": 0}, {"order": "spins opposed in all of the Am–Am pairs at 3.87 Å, half at 3.91 Å and none at 4.44 Å", "energy_meV_per_magnetic_atom": 1.7}, {"order": "spins opposed in none of the Am–Am pairs at 3.87 Å, half at 3.91 Å and none at 4.44 Å", "energy_meV_per_magnetic_atom": 2.7}, {"order": "spins opposed in all of the Am–Am pairs at 3.87 Å, none at 3.91 Å and all at 4.44 Å", "energy_meV_per_magnetic_atom": 13.8}]}, "structure": {"cell": {"a": 7.119, "b": 10.987, "c": 4.442, "beta": 97.62}, "sites": [["Tl", "2a", 0, 0, 0], ["Am", "4h", 0, 0.3242, 0.5], ["F", "4g", 0, 0.2802, 0], ["F", "4i", 0.3911, 0, 0.2485], ["F", "8j", 0.187, 0.1492, 0.5726]], "relaxed_in": "r²SCAN", "starting_structure": "a guess, made by putting other elements into another crystal's structure, with its cell estimated from like compounds, by learned potentials and a fit to DFT's volumes"}, "ground_state": {"method": "r²SCAN", "program": "dft", "energy_above_hull_meV_per_atom": 9}, "notes_on_the_results": {"notes": ["By their coarse meshes of k-points, the list's energies can be several meV off.", "The magnetic order is undecided, since the lowest states are too close to rank with confidence. One of them has a net moment of 11.0 μB per formula unit, and the values are for another. Spins are opposed in all of the Am–Am pairs at 3.86 Å and in none at 3.92 Å. The spins form (010) layers 1.6 to 3.9 Å apart, two up and two down. The pairs that F bridges at over 140° are Am–F–Am at 4.44 Å (155°), all parallel.", "This is the lowest state found from 13 collinear starts. The list's distances and energies, per Am, are from rougher runs with fewer k-points, on the structure relaxed from parallel spins. With the two compared states relaxed and with the full k-points, this state lies 0.7 meV per Am below parallel spins. The list leaves out further states, from +4.2 up.", "The ground state's Fermi level lies about 0.1 eV above a gap of about 0.3 eV, with 2 electrons between them for every 22 atoms, and about 0.1 eV below a gap of about 0.5 eV, with 2 holes between them for every 22 atoms. r²SCAN puts the filled 5f levels of americium too high and the empty ones too low, which can close a gap. Such salts are usually insulators, so the real crystal may well have a gap."]}}